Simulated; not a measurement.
{"formula": "Zr2Pd2Bi", "space_group": "P4/mbm", "property": "orbital make-up of the electronic states", "method": {"name": "r²SCAN, with Löwdin's projections of the states", "program": "our DFT code", "known_error": "In our tests on 61 crystals, our DFT code and VASP agreed within 0.05 eV on a centre and 1 point on a share nine times in ten, but another choice of orbitals often changes a share by 10 to 60% of itself, and typically moves a centre by 0.1 eV, or by 0.3 for an early metal's d and 0.7 for a metal's p."}, "notes": ["Our DFT code projects the states on free atoms' orbitals, made orthogonal by Löwdin's method, and our own script averages over energy, so counts and shares are approximate.", "A shell's centre is the mean energy of the middle 80% of its filled states, over all its element's atoms, and its marks are the means around their 10% and 90% points. Its count includes its share of the bonds, so a formally empty shell has one too.", "Energies are from the Fermi level, and states are counted down to −12 eV, or −17 for Zr 4d, Bi 6s and Bi 6p. A shell may have gaps between its marks, so its centre is a mean and needn't be a level. Weight in a distant band can pull a mark far out, and the centre too.", "Densities of states are of both spins, and are converged to about 5%, except beside narrow peaks and in dips. Those at the Fermi level are averaged over about 0.1 eV, so beside a steep edge they take in its tail.", "The rest of the states lies in shells that aren't named, such as most elements' outer s, or in no orbital, as between the atoms. Most metals' empty p shells aren't projected on, so their neighbours' counts and shares take in part of that weight.", "These states are calculated without spin–orbit coupling, which would split Bi 6p."], "values": {"filled_shells": {"Zr 4d": {"electrons_per_atom": 2.9, "centre_eV": -2.56, "lower_mark_eV": -5.3, "upper_mark_eV": -0.4}, "Pd 4d": {"electrons_per_atom": 9.2, "centre_eV": -4.03, "lower_mark_eV": -5.2, "upper_mark_eV": -2.5}, "Bi 6s": {"electrons_per_atom": 1.7, "centre_eV": -11.75, "lower_mark_eV": -12.5, "upper_mark_eV": -6.1}, "Bi 6p": {"electrons_per_atom": 3.5, "centre_eV": -3.75, "lower_mark_eV": -5.9, "upper_mark_eV": -1.0}}, "states_at_the_fermi_level_per_eV_per_atom": 0.45, "mean_states_per_eV_per_atom_in_ranges_from_the_fermi_level": {"−1.5 to 0 eV": 0.54, "−0.3 to 0 eV": 0.42, "0 to 0.3 eV": 0.64, "0 to 1.5 eV": 0.97}, "shares_at_the_fermi_level_percent": {"Zr 4d": 67, "Pd 4d": 9, "Bi 6p": 7, "Bi 6s": 2, "the rest": 15}, "states_at_the_fermi_level_per_eV_per_atom_of_its_element": {"Zr 4d": 0.76, "Pd 4d": 0.099, "Bi 6s": 0.052, "Bi 6p": 0.16}}, "structure": {"cell": {"a": 7.389, "c": 3.699}, "sites": [["Zr", "4g", 0.1652, 0.6652, 0], ["Pd", "4h", 0.3721, 0.8721, 0.5], ["Bi", "2b", 0, 0, 0.5]], "relaxed_in": "r²SCAN", "starting_structure": "a calculated one from the Alexandria database"}, "ground_state": {"method": "r²SCAN", "program": "our DFT code", "energy_above_hull_meV_per_atom": 108, "magnetic_order": "none"}, "notes_on_the_results": {"notes": ["Within 1.5 eV of the Fermi level the density of states, per eV and atom and averaged over about 0.1 eV, is highest (1.39) at +0.95 eV. Within 1.5 eV of the Fermi level it is lowest (0.40) at −0.10 eV."]}, "run_times": {"this_property": ["Our DFT code, r²SCAN single point with density of states (10 atoms, 250 k-points, 1,458-point k-mesh for the density of states): 21 s on 16 vCPUs (AMD EPYC)."]}}